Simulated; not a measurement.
{"formula": "ZnInAsTe", "space_group": "R3m", "property": "surface energy and band edges", "of": {"face": "(1 0 -1 1)", "terminations": ["Te, with In at 0.50 Å beneath it as cut", "Zn, with As at 0.42 Å beneath it as cut"]}, "method": {"name": "r²SCAN+rVV10 on a slab, with HSE06 for the band edges that are marked so", "program": "dft", "known_error": "We haven't tested such a face's values against measurement."}, "notes": ["The surface stress is rough: in our test on one face of a metal, it went from 0.8 to 1.9 N/m with the mesh and the thickness.", "The cut breaks 6.5 Zn–Te (2.65 Å) and 3.3 In–As (2.62 Å) bonds per nm², for the two new faces together.", "The slab's two sides differ, so its energy and stress are their means, and any pair of numbers is in the order of the terminations.", "The slab is bare and stoichiometric. A learned potential (PET-OMat) chose its cut and starting positions, from which r²SCAN+rVV10 relaxed it, with its middle held. A reconstruction may have been missed.", "The remaining notes are on the crystal's structure and ground state.", "Without spin–orbit coupling, a narrow gap in r²SCAN+rVV10 of a compound of Sb, Te, Hg or Tl can be too wide as well as too narrow.", "With spin–orbit coupling a gap in r²SCAN+rVV10 is usually too narrow, so it needn't be nearer the real one than the gap without."], "caution": "Some of these results are doubtful; see the notes after them.", "structure": {"cell": {"a": 4.303, "c": 21.095}, "sites": [["Zn", "3a", 0, 0, 0], ["In", "3a", 0, 0, 0.4875], ["As", "3a", 0, 0, 0.1149], ["Te", "3a", 0, 0, 0.6227]], "relaxed_in": "r²SCAN+rVV10", "starting_structure": "a calculated one, made by putting other elements into a structure from the Materials Project or the Crystallography Open Database and relaxing it with the learned potential PET-OMat", "slab": {"atoms": 24, "thickness_A": 22.0, "surface_cell": {"a": 4.3, "b": 7.46, "gamma": 106.8}}}, "values": {"mean_surface_energy_J_per_m2": 0.8, "ionisation_energy_eV": null, "electron_affinity_eV": null, "mean_tensile_surface_stress_averaged_over_directions_N_per_m": 0.2, "outer_atoms_move_out_from_slab_middle_A": [{"Te": 0.22}, {"Zn": -0.87}]}, "ground_state": {"method": "r²SCAN+rVV10", "program": "dft", "energy_above_hull_meV_per_atom": 10, "magnetic_order": "none"}, "notes_on_the_results": {"notes": ["Once relaxed, the slab seems to have an electric field inside, which tilts its levels from one face to the other. So its levels are unreliable, and aren't given as values.", "The slab has no gap, because its faces have states of their own or charge passes between them. Moments or a larger reconstruction could open a gap and lower the energy.", "The values leave out spin–orbit coupling, which takes the crystal's gap from 0.66 to 0.47 eV, and can move both band edges."]}, "run_times": {"this_property": ["The learned potential PET-OMat, first guess at the structure, which DFT may not use (4 atoms): 8 s on 4 vCPUs (AMD EPYC).", "The learned potential PET-OMat, screening and relaxations of candidate slabs, 3 runs (at most 128 atoms): from 39 s (1 face) to 2.6 min (12 faces) on 16 vCPUs (Intel Xeon), summing to 4.0 min.", "r²SCAN+rVV10 relaxation in a fixed cell, 2 runs (cell with vacuum): 4 s (28 atoms, 9 k-points, 4 steps) and 7 s (56 atoms, 6 k-points, 6 steps) on one H100 GPU.", "r²SCAN+rVV10 relaxation in a fixed cell, 7 runs (cell with vacuum): from 36 s (16 atoms, 18 k-points, 5 steps) to 3.5 min (80 atoms, 6 k-points, 7 steps) on 16 vCPUs, summing to 10 min.", "r²SCAN+rVV10 single point, 10 runs: from 19 s (4 atoms, 256 k-points) to 3.9 min (8 atoms, 1,209 k-points) on 4 vCPUs, summing to 12 min.", "r²SCAN+rVV10 single point, 14 runs: from 19 s (28 atoms, 8 k-points, cell with vacuum) to 6.0 min (80 atoms, 39 k-points, cell with vacuum) on 16 vCPUs, summing to 26 min.", "r²SCAN+rVV10 single point, 3 runs (cell with vacuum): from 5 s (40 atoms, 21 k-points) to 8 s (80 atoms, 14 k-points) on one H100 GPU, summing to 19 s.", "r²SCAN+rVV10 single point with band energies, 2 runs (cell with vacuum): 84 s (40 atoms, 16 k-points, bands at 20 k-points) and 7.4 min (80 atoms, 14 k-points, bands at 15 k-points) on 16 vCPUs (AMD EPYC).", "r²SCAN+rVV10 single point with band energies (4 atoms, 196 k-points, bands at 1 k-point): 8 s on 4 vCPUs (Intel Xeon 6975P-C).", "r²SCAN+rVV10 single point with band energies (40 atoms, 21 k-points, bands at 21 k-points, cell with vacuum): 6 s on one H100 GPU.", "HSE06 single point with band energies (4 atoms, 196 k-points, bands at 2 k-points): 27 s on 16 vCPUs (Intel Xeon).", "HSE06 single point, 3 runs (cell with vacuum): from 8.9 min (16 atoms, 15 k-points) to 20 min (28 atoms, 8 k-points) on 16 vCPUs (AMD EPYC), summing to 39 min.", "HSE06 single point (56 atoms, 4 k-points, cell with vacuum): 49 min on 32 vCPUs (AMD EPYC).", "Together these used 51 vCPU-hours and 36 s of an H100.", "These runs were for 5 cuts of its faces together."]}}